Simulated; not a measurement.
{"formula": "Sr2ZrVO6", "space_group": "P-1", "property": "magnetic ordering temperature, exchange couplings and magnons", "method": {"name": "r²SCAN+U (U = 1 eV on V) fit to collinear orders' energies, with a classical Monte Carlo", "program": "The DFT code and UppASD 6.0.2", "known_error": "On oxides and fluorides with a U it was mostly too low, and came within a quarter of the measured ordering temperature for 7 of 9 in our first test but only 1 of 11 in a second, where it gave 0.1 to 2 times the measured one, and it was far too high for a ferromagnetic iodide."}, "notes": ["The couplings are from the energies of collinear orders, with the relaxed crystal held. 21 runs were made, in cells of up to 40 atoms. The k-meshes have 36 to 72 points.", "The magnons are from linear spin-wave theory without anisotropy.", "The Curie–Weiss temperature is much rougher than an ordering temperature, and can have the wrong sign where couplings compete.", "A coupling's neighbours are the number of such pairs that an atom of its first site has, on average.", "With the same couplings, quantum spins S would have mean-field and Curie–Weiss temperatures (S + 1)/S times as large as these classical ones.", "With a U the couplings and magnons may still be too strong. Classical spins order too low, which can hide that in the temperature.", "The remaining notes are on the crystal's structure and ground state.", "The crystal's structure is within 0.1 Å of space group C2/m.", "r²SCAN+U can choose the wrong magnetic order, or give one to a crystal that really has none.", "A U can give moments to a compound with one d electron that really has none, as it does the metal SrVO₃, and VO₂, whose ions really pair.", "With a U, an order of the d orbitals can distort a crystal far more than it really does."], "values": {"neel_temperature_K": 24, "mean_field_temperature_K": 38, "curie_weiss_temperature_K": -30, "model_keeps_the_order": true, "magnon_bandwidth_meV": 22, "fastest_magnon_speed_km_per_s": 12, "slowest_magnon_speed_km_per_s": 2.4, "mean_spins_with_what_they_induce_μB": {"V": 1.0}, "chief_couplings": [{"pair": "V–V", "distance_Å": 5.59, "neighbours": 4, "spins": "opposed", "J_meV": 0.06}, {"pair": "V–V", "distance_Å": 5.64, "neighbours": 4, "spins": "parallel", "J_meV": 0.32}, {"pair": "V–V", "distance_Å": 5.69, "neighbours": 4, "spins": "opposed", "J_meV": -2.27}, {"pair": "V–V", "distance_Å": 7.84, "neighbours": 2, "spins": "parallel", "J_meV": -0.07}, {"pair": "V–V", "distance_Å": 7.99, "neighbours": 2, "spins": "parallel", "J_meV": -0.06}]}, "structure": {"cell": {"a": 5.59, "b": 5.599, "c": 5.637, "alpha": 119.17, "beta": 119.09, "gamma": 91.09}, "sites": [["Sr", "2i", 0.2512, 0.7506, 0.5016], ["Zr", "1a", 0, 0, 0], ["V", "1e", 0.5, 0.5, 0], ["O", "2i", 0.2234, 0.3024, 0.9963], ["O", "2i", 0.2581, 0.2577, 0.5115], ["O", "2i", 0.2957, 0.7832, 0.9998]], "relaxed_in": "r²SCAN+U (U = 1 eV on V)", "starting_structure": "a calculated one from the Materials Project"}, "ground_state": {"method": "r²SCAN+U", "program": "dft", "energy_above_hull_meV_per_atom": 21, "magnetic_order": "antiferromagnetic"}, "notes_on_the_results": {"notes": ["They are fitted to E = −Σ J e·e over pairs of unit vectors, so a positive J favours parallel spins. There are 8 couplings, out to 8.0 Å, which take in those of longer bonds. The fit misses the energies by 0.01 meV per spin, where those energies span 10 meV per spin.", "All of one atom's couplings add up to: V +9.85 meV. In such a sum each counts as positive where it favours this order. In the model, parallel spins lie 8.8 meV per spin above this order, with the structure held.", "In the model this order is stable against every small turn, so no spiral, canting or other order lies lower.", "The remaining notes are on the crystal's structure and ground state.", "The crystal's relaxation began in space group Fm-3m with 10 atoms in the primitive cell, and didn't keep that symmetry."]}, "run_times": {"this_property": ["r²SCAN+U single point, 21 runs (spin-polarised): from 17 s (20 atoms, 72 k-points) to 1.8 min (40 atoms, 36 k-points) on 16 vCPUs, summing to 16 min.", "UppASD, classical Heisenberg Monte Carlo temperature scan with the model's ground state and spin waves (2 spins and 16 couplings per cell, supercells of some thousands of spins): 14 s on 16 vCPUs (Intel Xeon).", "Together these used 4.2 vCPU-hours."]}}